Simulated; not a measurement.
{"formula": "Ba(OH)I", "space_group": "Pnma", "property": "surface energy and band edges", "of": {"face": "(1 0 1)", "termination": "I, with H at 0.23 Å beneath it as cut"}, "method": {"name": "r²SCAN+rVV10 on a slab, with HSE06 for the band edges that are marked so", "program": "dft", "known_error": "In our tests on ten faces, ionisation energies were on average 0.4 eV off in HSE06 and 0.8 in r²SCAN, and up to 1.1 and 1.7 too low (MgO), and seven faces' affinities 0.3 and 0.4 eV off on average, and up to 0.9 and 1.2; the surface energy is untested."}, "notes": ["The band edges are the crystal's own, and leave out the face's states in the gap.", "The slab is bare and stoichiometric. A learned potential (PET-OMat) chose its cut and starting positions, from which r²SCAN+rVV10 relaxed it, with its middle held. A reconstruction may have been missed.", "The remaining notes are on the crystal's structure and ground state.", "The gap in r²SCAN+rVV10 is typically 20 to 30% too narrow, by our tests.", "With spin–orbit coupling a gap in r²SCAN+rVV10 is usually too narrow, so it needn't be nearer the real one than the gap without."], "structure": {"cell": {"a": 7.981, "b": 4.481, "c": 11.002}, "sites": [["Ba", "4c", 0.1884, 0.25, 0.0813], ["O", "4c", 0.3676, 0.25, 0.4646], ["H", "4c", 0.285, 0.25, 0.4005], ["I", "4c", 0.4695, 0.25, 0.8195]], "relaxed_in": "r²SCAN+rVV10", "starting_structure": "a calculated one from the Materials Project", "slab": {"atoms": 48, "thickness_A": 19.4, "surface_cell": {"a": 4.48, "b": 13.59, "gamma": 90.0}}}, "values": {"surface_energy_J_per_m2": 0.3, "ionisation_energy_eV": 6.17, "electron_affinity_eV": 1.46, "ionisation_energy_hse06_eV": 6.57, "electron_affinity_hse06_eV": 1.3, "gap_at_face_eV": 4.17, "filled_surface_states_above_valence_top_eV": 0.53, "tensile_surface_stress_averaged_over_directions_N_per_m": 0.3, "outer_atoms_move_out_from_slab_middle_A": {"I": 0.04}}, "ground_state": {"method": "r²SCAN+rVV10", "program": "dft", "energy_above_hull_meV_per_atom": 0, "magnetic_order": "none"}, "notes_on_the_results": {"notes": ["The cut breaks 9.9 Ba–I (3.65 to 3.70 Å) bonds per nm², besides 6.6 H–I (3.15 Å) contacts, for the two new faces together.", "The values leave out spin–orbit coupling, which takes the crystal's gap from 4.71 to 4.43 eV, and can move both band edges."]}, "run_times": {"this_property": ["The learned potential PET-OMat, first guess at the structure, which DFT may not use (16 atoms): 9 s on 4 vCPUs (AMD EPYC).", "The learned potential PET-OMat, screening and relaxations of candidate slabs, 3 runs (at most 128 atoms): from 48 s (1 face) to 6.0 min (13 faces) on 16 vCPUs, summing to 7.7 min.", "r²SCAN+rVV10 relaxation in a fixed cell, 8 runs (cell with vacuum): from 15 s (16 atoms, 12 k-points, 6 steps) to 64 s (32 atoms, 8 k-points, 6 steps) on 16 vCPUs, summing to 5.0 min.", "r²SCAN+rVV10 single point, 8 runs (cell with vacuum): from 15 s (32 atoms, 6 k-points) to 61 s (48 atoms, 10 k-points) on 16 vCPUs, summing to 4.1 min.", "r²SCAN+rVV10 single point, 7 runs: from 13 s (16 atoms, 45 k-points) to 44 s (32 atoms, 6 k-points, cell with vacuum) on 4 vCPUs (Intel Xeon), summing to 2.6 min.", "r²SCAN+rVV10 single point with band energies, 4 runs (cell with vacuum): from 42 s to 2.7 min (both of those: 48 atoms, 10 k-points, bands at 21 k-points) on 16 vCPUs, summing to 6.0 min.", "r²SCAN+rVV10 single point with band energies, 2 runs (16 atoms, bands at 1 k-point): 12 s (20 k-points) and 14 s (30 k-points) on 4 vCPUs (Intel Xeon).", "HSE06 single point with band energies (16 atoms, 20 k-points, bands at 3 k-points): 27 s on 16 vCPUs (Intel Xeon).", "HSE06 single point, 4 runs (cell with vacuum): from 25 s (16 atoms, 6 k-points) to 1.7 min (32 atoms, 6 k-points) on 16 vCPUs, summing to 4.0 min.", "Together these used 7.5 vCPU-hours.", "These runs were for 4 cuts of its faces together."]}}